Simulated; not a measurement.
{"title": "The residual resistivity of amorphous Ti72N18O10", "composition, at.%": {"Ti": 72.1, "N": 17.9, "O": 10.0}, "series": ["The residual resistivity of amorphous Ti–N–O with Ti:N about 4:1", "The residual resistivity of amorphous Ti–N–O with about 10 at.% O"], "method": "The Kubo–Greenwood formula, summed by our own script on the levels and velocities of plane-wave PAW DFT in VASP 6.6.1, in r²SCAN, PBEsol and LDA, all on structures that PBEsol relaxed at 520 eV on 2×2×2 k-points. Each method has one self-consistent run on each cell, on 8 other inequivalent k-points, at 400 eV, with a Gaussian smearing of 0.1 eV and the PBE PAW datasets N, O and Ti_pv. The runs have no spin, and no moments were tried. A periodic cell conducts perfectly by itself, so each one's conductivity, as a mean over directions, was summed with an added scattering rate η of 0.1 to 0.5 eV (a Lorentzian's half width), and fitted to 1/(ρ + aη) + cη. The result is the cells' mean ρ, and the extrapolation is our own. The atoms are at rest, so it leaves out phonons, as well as grain boundaries, surfaces, spin–orbit coupling and localisation beyond the cell.", "structures found by": "Three glasses of 140 atoms in a cube were quenched on the learned potential PET-MAD-XS, which has no spin, with every mass set to 40 u. Each random packing was held at 4200 K for 4 ps, cooled to 1260 K at a fixed volume, in 5 or 20 ps, and then further at zero pressure. The learned potential PET-MAD relaxed its atoms, and PBEsol then relaxed those and its volume. That is a far faster quench than any real one, and a deposited film may be less dense, differently ordered, partly crystalline or of several phases.", "our tests": "We haven't tested the size of the glass's cell, or the speed of its quench.", "lab check": "This method missed its lab check on glasses. r²SCAN (or PBEsol, for one with moments) was off by a factor of 1.5 on average, where our limit for passing is 1.35, against the measured resistivities of 14 amorphous alloys of transition metals with Si, Al or N. It was too low for 12 of them, and sevenfold too low for the richest in Si. It also put two of Ti with Si in the wrong order, among three pairs that differ only in composition. All were of two elements, only one had N, and none had Cu, Ru, Rh, Ir, B, C, O or two transition metals.", "results": {"r²SCAN": {"the residual resistivity, in µΩ·cm": 215, "the same from each cell alone, µΩ·cm": [209, 213, 221], "the same from η of 0.2 to 0.6 eV, µΩ·cm": 213, "states at the Fermi level, per eV and atom": 0.77}, "PBEsol": {"the residual resistivity, in µΩ·cm": 194, "the same from each cell alone, µΩ·cm": [189, 196, 199], "the same from η of 0.2 to 0.6 eV, µΩ·cm": 194, "states at the Fermi level, per eV and atom": 0.87}, "LDA": {"the residual resistivity, in µΩ·cm": 189, "the same from each cell alone, µΩ·cm": [185, 191, 192], "the same from η of 0.2 to 0.6 eV, µΩ·cm": 189, "states at the Fermi level, per eV and atom": 0.88}}, "the methods' range, as % of their mean": 13, "the relaxed cells, in PBEsol": {"density, g/cm³": 4.82, "shortest and typical distance from an atom of the first element to the nearest of the second, Å": {"O–O": [2.39, 3.22], "O–N": [2.46, 3.1], "O–Ti": [1.88, 1.99], "N–N": [2.65, 2.96], "N–Ti": [1.9, 2.0], "Ti–Ti": [2.37, 2.67]}}, "the first cell": {"vectors, Å": [[12.319, 0.0, 0.0], [0.0, 12.319, 0.0], [0.0, 0.0, 12.319]], "atoms, Å": [["N", 9.77, 8.98, 3.76], ["N", 0.62, 2.58, 3.93], ["N", 5.11, 0.14, 6.22], ["N", 6.57, 10.46, 5.28], ["N", 9.08, 9.72, 9.96], ["N", 9.27, 0.62, 10.92], ["N", 9.63, 5.29, 0.03], ["N", 9.46, 6.14, 3.06], ["N", 4.69, 10.24, 1.89], ["N", 0.13, 8.31, 4.05], ["N", 10.24, 0.66, 8.12], ["N", 10.22, 4.3, 6.24], ["N", 6.99, 11.71, 9.62], ["N", 4.69, 0.96, 12.22], ["N", 10.01, 8.13, 0.87], ["N", 7.6, 1.77, 5.07], ["N", 2.48, 7.95, 5.7], ["N", 10.18, 3.43, 9.98], ["N", 6.97, 5.72, 1.67], ["N", 6.99, 9.15, 7.84], ["N", 4.51, 5.49, 10.16], ["N", 12.18, 4.07, 1.3], ["N", 0.18, 2.39, 11.07], ["N", 9.1, 11.65, 0.95], ["N", 6.61, 8.48, 11.36], ["O", 1.25, 9.68, 0.71], ["O", 1.24, 9.99, 6.91], ["O", 1.32, 1.01, 6.07], ["O", 2.56, 9.52, 10.9], ["O", 0.13, 0.65, 2.29], ["O", 5.32, 6.93, 5.01], ["O", 10.57, 11.74, 4.32], ["O", 1.35, 11.47, 9.33], ["O", 3.55, 4.93, 6.44], ["O", 3.37, 4.53, 1.07], ["O", 3.1, 2.14, 8.91], ["O", 2.42, 7.02, 1.22], ["O", 5.91, 4.05, 6.68], ["O", 1.37, 7.01, 8.88], ["Ti", 6.2, 7.06, 0.42], ["Ti", 6.46, 8.58, 5.9], ["Ti", 0.97, 5.92, 10.51], ["Ti", 3.24, 10.3, 0.45], ["Ti", 11.83, 1.31, 7.12], ["Ti", 6.59, 1.27, 9.04], ["Ti", 8.68, 8.53, 11.52], ["Ti", 10.62, 12.02, 2.21], ["Ti", 5.32, 11.78, 10.91], ["Ti", 10.36, 4.76, 1.93], ["Ti", 4.18, 0.5, 7.97], ["Ti", 7.01, 9.72, 9.82], ["Ti", 4.42, 2.34, 3.46], ["Ti", 10.97, 6.79, 11.96], ["Ti", 3.8, 8.14, 4.25], ["Ti", 4.53, 8.77, 11.07], ["Ti", 8.71, 6.68, 1.27], ["Ti", 4.07, 3.18, 7.45], ["Ti", 12.13, 4.78, 6.72], ["Ti", 1.1, 6.72, 4.85], ["Ti", 4.92, 8.91, 8.22], ["Ti", 6.42, 0.04, 4.61], ["Ti", 8.58, 7.52, 4.26], ["Ti", 9.05, 9.16, 7.9], ["Ti", 1.47, 9.57, 5.01], ["Ti", 6.09, 9.88, 3.33], ["Ti", 3.64, 5.88, 12.01], ["Ti", 6.88, 5.8, 5.88], ["Ti", 10.89, 1.46, 10.12], ["Ti", 7.89, 4.27, 0.41], ["Ti", 11.02, 9.19, 10.06], ["Ti", 8.41, 2.48, 10.57], ["Ti", 7.82, 4.95, 3.32], ["Ti", 1.39, 3.47, 0.03], ["Ti", 8.48, 3.53, 5.58], ["Ti", 7.36, 4.07, 8.18], ["Ti", 1.49, 1.23, 9.9], ["Ti", 11.6, 9.31, 0.64], ["Ti", 4.46, 10.58, 5.81], ["Ti", 1.62, 2.51, 7.53], ["Ti", 8.99, 11.77, 9.2], ["Ti", 3.96, 2.71, 0.68], ["Ti", 12.27, 3.82, 9.55], ["Ti", 9.35, 5.96, 7.07], ["Ti", 0.99, 11.24, 1.9], ["Ti", 11.29, 2.94, 5.05], ["Ti", 3.27, 0.84, 5.39], ["Ti", 5.96, 2.0, 6.2], ["Ti", 1.4, 8.44, 2.43], ["Ti", 6.21, 9.82, 0.54], ["Ti", 6.13, 6.99, 3.2], ["Ti", 9.3, 1.51, 0.69], ["Ti", 7.22, 7.08, 8.19], ["Ti", 4.33, 1.85, 10.43], ["Ti", 2.93, 5.61, 2.69], ["Ti", 2.05, 5.36, 7.75], ["Ti", 1.95, 1.67, 2.66], ["Ti", 1.65, 11.81, 7.31], ["Ti", 10.88, 8.11, 5.5], ["Ti", 3.32, 7.0, 9.52], ["Ti", 3.26, 10.8, 9.58], ["Ti", 6.45, 1.9, 0.21], ["Ti", 0.5, 4.51, 3.25], ["Ti", 7.03, 2.38, 3.1], ["Ti", 7.68, 12.1, 2.25], ["Ti", 4.87, 4.73, 4.85], ["Ti", 4.13, 8.18, 1.64], ["Ti", 9.3, 1.03, 4.27], ["Ti", 5.03, 5.32, 8.2], ["Ti", 11.72, 6.99, 8.28], ["Ti", 10.34, 11.62, 6.35], ["Ti", 8.6, 10.45, 4.64], ["Ti", 9.01, 9.68, 1.81], ["Ti", 0.63, 5.95, 1.12], ["Ti", 5.36, 4.59, 1.85], ["Ti", 1.75, 8.02, 11.9], ["Ti", 5.9, 4.04, 10.7], ["Ti", 11.48, 2.38, 2.34], ["Ti", 1.88, 8.31, 7.53], ["Ti", 0.06, 0.95, 0.17], ["Ti", 11.44, 10.04, 3.7], ["Ti", 9.3, 5.3, 10.12], ["Ti", 10.02, 3.27, 7.97], ["Ti", 0.95, 10.85, 11.2], ["Ti", 4.03, 6.99, 6.52], ["Ti", 5.01, 12.28, 1.69], ["Ti", 11.76, 11.64, 8.96], ["Ti", 6.2, 6.74, 10.3], ["Ti", 3.02, 4.09, 9.84], ["Ti", 2.75, 0.42, 0.04], ["Ti", 11.71, 9.66, 7.31], ["Ti", 10.96, 3.69, 11.93], ["Ti", 10.98, 7.51, 2.7], ["Ti", 8.55, 1.16, 6.94], ["Ti", 0.15, 0.49, 4.46], ["Ti", 3.28, 10.84, 3.3], ["Ti", 6.68, 11.2, 7.35], ["Ti", 2.17, 3.66, 5.11], ["Ti", 7.78, 11.86, 11.71], ["Ti", 10.46, 5.5, 4.64], ["Ti", 10.39, 11.38, 11.71]]}, "notes_on_the_results": {"doubts": ["A glass began to crystallise in its first quench, and was cooled again faster."]}, "run_times": ["melting and quenching, on the learned potential PET-MAD-XS, 3 runs (140 atoms): 1,515 to 1,676 s each on 4 vCPUs (AMD EPYC).", "relaxations with the learned potential PET-MAD, and not DFT, 3 runs (140 atoms): 24 to 36 s each on 4 vCPUs (AMD EPYC).", "PBEsol relaxation, in VASP, 4 runs (140 atoms): 1,194 to 4,662 s each on 32 vCPUs (AMD EPYC).", "r²SCAN single point with optical matrix elements, in VASP, 3 runs (140 atoms): 1,202 to 1,340 s each on 32 vCPUs (AMD EPYC, Intel Xeon).", "PBEsol single point with optical matrix elements, in VASP, 3 runs (140 atoms): 1,103 to 1,413 s each on 32 vCPUs (AMD EPYC, Intel Xeon).", "LDA single point with optical matrix elements, in VASP, 3 runs (140 atoms): 1,086 to 1,380 s each on 32 vCPUs (AMD EPYC, Intel Xeon)."]}